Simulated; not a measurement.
{"formula": "Bi25FeO40", "space_group": "P23", "property": "orbital make-up of the electronic states", "method": {"name": "r²SCAN+U (U = 2.5 eV on Fe), with Löwdin's projections of the states", "program": "our DFT code", "known_error": "In our tests on eleven compounds of Cr to Ni, VASP's U, which acts on other orbitals than our DFT code's, gave the d states 1 to 9 points more of the valence edge, in one made the lowest empty state another band's, and moved the d states' centre up by up to 0.4 eV and the anion's p down by up to 0.6 in the five where those were compared, while another choice of orbitals often changes a share by 10 to 60% of itself."}, "notes": ["Our DFT code projects the states on free atoms' orbitals, made orthogonal by Löwdin's method, and our own script averages over energy, so counts and shares are approximate.", "A shell's centre is the mean energy of the middle 80% of its filled states, over all its element's atoms, and its marks are the means around their 10% and 90% points. Its count includes its share of the bonds, so a formally empty shell has one too.", "What a shell has below the lowest energy that is counted, as in the 2s bands of N, O and F, is left out, so its count can be short.", "Energies are from the valence-band top, and states are counted down to −12 eV, or −17 for Bi 6s. A shell may have gaps between its marks, so its centre is a mean and needn't be a level. Weight in a distant band can pull a mark far out, and the centre too.", "The U lowers the filled states of the shell that it acts on and raises the empty ones, so these figures depend on its size.", "The shares of the highest filled and the lowest empty state are means over any states that are degenerate with them. Those within 0.3 eV can differ, since a flatter band nearby can outweigh that state.", "The rest of the states lies in shells that aren't named, such as most elements' outer s, or in no orbital, as between the atoms. Most metals' empty p shells aren't projected on, so their neighbours' counts and shares take in part of that weight.", "These states are calculated without spin–orbit coupling, which would split Bi 6p.", "The remaining notes are on the crystal's structure and ground state.", "In our tests on oxides, the gap in r²SCAN with a U missed measured ones by 0.5 eV on average, and was about as often too wide as too narrow.", "r²SCAN+U can choose the wrong magnetic order, or give one to a crystal that really has none."], "caution": "The crystal's structure or ground state is in some doubt; see the notes after the results.", "values": {"filled_shells": {"Bi 6s": {"electrons_per_atom": 1.7, "centre_eV": -8.33, "lower_mark_eV": -10.1, "upper_mark_eV": -1.2}, "Bi 6p": {"electrons_per_atom": 1.4, "centre_eV": -3.52, "lower_mark_eV": -5.2, "upper_mark_eV": -1.3}, "Fe 3d": {"electrons_per_atom": 5.7, "centre_eV": -4.75, "lower_mark_eV": -5.7, "upper_mark_eV": -0.9}, "O 2p": {"electrons_per_atom": 5.0, "centre_eV": -2.5, "lower_mark_eV": -5.6, "upper_mark_eV": -0.7}}, "shares_within_0.3_eV_of_the_valence_band_top_percent": {"O 2p": 78, "Bi 6s": 10, "Bi 6p": 5, "Fe 3d": 4, "the rest": 2}, "shares_within_0.3_eV_of_the_conduction_band_bottom_percent": {"O 2p": 58, "Bi 6s": 29, "Bi 6p": 8, "the rest": 6}, "shares_of_the_highest_filled_state_percent": {"O 2p": 79, "Fe 3d": 10, "Bi 6s": 7, "Bi 6p": 3, "the rest": 2}, "shares_of_the_lowest_empty_state_percent": {"O 2p": 55, "Bi 6s": 29, "Bi 6p": 10, "the rest": 6}, "other_spins_edge_below_the_valence_band_top_eV": 0.07, "other_spins_edge_above_the_conduction_band_bottom_eV": 0.0, "top_and_bottom_have_opposite_spins": false}, "structure": {"cell": {"a": 10.254}, "sites": [["Bi", "1a", 0, 0, 0], ["Bi", "12j", 0.0165, 0.1799, 0.3239], ["Bi", "12j", 0.1849, 0.4857, 0.6733], ["Fe", "1b", 0.5, 0.5, 0.5], ["O", "4e", 0.1854, 0.1854, 0.1854], ["O", "4e", 0.3926, 0.3926, 0.3926], ["O", "4e", 0.6925, 0.6925, 0.6925], ["O", "4e", 0.8875, 0.8875, 0.8875], ["O", "12j", 0.0113, 0.3676, 0.7428], ["O", "12j", 0.1356, 0.2493, 0.4873]], "relaxed_in": "r²SCAN+U (U = 2.5 eV on Fe)", "starting_structure": "a calculated one from the Materials Project"}, "ground_state": {"method": "r²SCAN+U", "program": "our DFT code", "energy_above_hull_meV_per_atom": 12, "magnetic_order": "ferromagnetic", "kind_of_order_is_decided_in_this_method": false}, "notes_on_the_results": {"notes": ["The remaining notes are on the crystal's structure and ground state.", "The magnetic order is undecided, since the lowest states are too close to rank with confidence. The spins lie 10.3 Å or more apart and hardly couple, so they would be paramagnetic at all but the lowest temperatures."]}, "run_times": {"this_property": ["Our DFT code, r²SCAN+U single point with density of states (66 atoms, 3×3×3 k-mesh, 6×6×6 k-mesh for the density of states, spin-polarised): 13 min on 16 vCPUs (AMD EPYC)."]}}